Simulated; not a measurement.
{"formula": "Cr3GeN", "space_group": "P-42_1m", "property": "electron–phonon coupling and superconductivity", "method": {"name": "An attempt at harmonic phonons and their coupling to the electrons by linear response in r²SCAN, without spin–orbit coupling, and then at the isotropic Eliashberg equations, with an assumed μ* of 0.13, the conventional value (arXiv:cond-mat/9604124), which we take at the phonons' root mean square energy", "program": "dft", "known_error": "In our tests on 39 superconductors it gave 0.3 to 5.5 times the measured transition temperature, and typically 1.3 times, on 20 its λ was typically 1.5 times the value inferred from experiment, and a few metals that hardly superconduct, or don't, got transitions of up to 12 K."}, "notes": ["The DFT code relaxed the crystal again in r²SCAN, where its volume is 12.8% smaller, its cell's proportions change by 6% and its atoms move by up to 0.11 Å. Linear response gave its harmonic phonons and their coupling to the electrons, on a mesh that stands for a supercell 12 Å wide. The electrons' smearing of 0.4 eV, with which the phonons were calculated, can hide a weak charge-density wave. For the sums over the Fermi surface, the phonons and their coupling were interpolated onto a much denser mesh.", "Spin fluctuations are left out, and if they are strong here they would lower the transition, or remove it.", "In our test, V and two compounds of Ni got three to five times their measured transitions, and other crystals that are rich in V, Cr or Ni may too.", "The remaining notes are on the crystal's structure and ground state.", "A real form can lie above another if it is made at high pressure or temperature. DFT can also misrank two forms, as r²SCAN puts rutile above anatase, and hcp Co above bcc.", "r²SCAN can give a metal moments that are too large, or that the real one lacks, and can choose the wrong order.", "r²SCAN's large moments on Cr made several metals' volumes over 5% too large in our tests.", "r²SCAN puts the magnetic metals Cr, Fe and Co too low in energy beside many of their compounds, so this crystal's energy above the hull may be too high."], "caution": "Some of these results are doubtful; see the notes after them.", "values": {"electron_phonon_coupling_lambda": null, "superconducting_temperature_K": null}, "structure": {"cell": {"a": 5.583, "c": 4.032}, "sites": [["Cr", "2a", 0, 0, 0], ["Cr", "4e", 0.2135, 0.7135, 0.4344], ["Ge", "2c", 0, 0.5, 0.9504], ["N", "2b", 0, 0, 0.5]], "relaxed_in": "r²SCAN", "starting_structure": "a measured one from the Crystallography Open Database"}, "ground_state": {"method": "r²SCAN", "program": "dft", "energy_above_hull_meV_per_atom": 33, "magnetic_order": "antiferromagnetic"}, "notes_on_the_results": {"notes": ["No value is given. The ground state has moments, which a run in PBEsol didn't keep, and this calculation is of the crystal without them.", "The run's numbers follow all the same. They may be far off.", "Coupling: λ = 0.56, with 0.96 states per eV per atom at r²SCAN's Fermi level. The density of states is averaged over much less than 0.1 eV, and a mean over that range differs from it. The phonons that couple have a logarithmic mean of 26.2 meV and a root mean square of 32.1 meV, so λ⟨ω²⟩ = 573 meV². That product goes inversely as the mass of the atoms that move, so it weighs light atoms most, and compares the strength of scattering only between crystals of like masses. The highest phonon is 85.2 meV.", "Phonons under 26.5 meV give half of λ. By wavevector, the 45% of the zone that couples most strongly gives half. The three lowest of the 30 branches give 15%. By the atoms that move, Cr gives 0.38, Ge gives 0.14 and N gives 0.04.", "Transition: the isotropic Eliashberg equations give 3.3 K with an assumed repulsion of μ* = 0.13 at the phonons' root mean square energy, 5.1 K with 0.10 and 1.9 K with 0.16. McMillan's formula gives 3.7 K, and Allen and Dynes's 3.7 K.", "The anisotropic equations, which let the gap vary over the Fermi surface as it can in a clean crystal, and follow the density of states away from the Fermi level, give 3.7 K. At a quarter of that temperature, the middle 90% of the states at the Fermi level have gaps of 0.47 to 0.64 meV, a spread of 31% of their mean.", "The coupling makes the electrons 1 + λ = 1.56 times as heavy, and with that their heat capacity over the temperature is γ = 17.56 mJ/(mol K²) per formula unit. The bands alone give a plasma energy of E = 3.8 eV and a Fermi speed of v = 0.25 × 10⁶ m/s, in the mean over directions. Without defects, the London penetration depth is then ħc√(1 + λ)/E = 65 nm. Mitrović's fit gives a superconducting gap of Δ = 0.504 meV for the isotropic transition, and so a coherence length of ħv/(πΔ(1 + λ)) = 67.3 nm.", "With an eighth of the points on the mesh for the Fermi surface, λ comes out within 1%, and the transition within 0.1 K. The full mesh's density of states is within 3% of the converged one. The phonons' own mesh wasn't refined. The phonons were calculated directly at none of the wavevectors that would double the primitive cell, so an instability there could be missed.", "The remaining notes are on the crystal's structure and ground state.", "Its volume ends 8% larger than in the measured structure from which it began, which is beyond the usual error.", "Another structure of this formula, one built by analogy with a form of V₃GeN, in space group Cmcm, lies 17 meV per atom below the crystal."]}, "run_times": {"this_property": ["r²SCAN single point, 2 runs (10 atoms): 7 s (72 k-points) and 31 s (784 k-points) on 4 vCPUs (Intel Xeon).", "r²SCAN relaxation, 2 runs (10 atoms): 21 s (350 k-points, 3 steps) and 34 s (300 k-points, 7 steps) on 4 vCPUs (Intel Xeon).", "r²SCAN DFPT electron–phonon coupling with its ground state, Boltzmann resistivity and Eliashberg equations (10 atoms, 9×9×9 k-mesh, 3×3×3 q-mesh, 20×20×20 fine k- and q-mesh): 20 min on 60 vCPUs (Intel Xeon).", "Together these used 20 vCPU-hours."]}}